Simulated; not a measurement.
{"formula": "MgHg2Te3", "space_group": "Cc", "property": "quasiparticle band gap", "method": {"name": "G₀W₀ from r²SCAN, without phonons or spin–orbit coupling, but for the values that name the coupling", "program": "dft", "known_error": "In our tests on 16 semiconductors with heavy atoms, none an oxide, G₀W₀ from r²SCAN missed the measured band gap by 0.2 eV on average without spin–orbit coupling, and by 0.13 with it."}, "notes": ["For the gap with spin–orbit coupling, each band edge is moved as the coupling moves it in r²SCAN.", "The DFT code gives the quasiparticle levels, and our own scripts extrapolate them in plane waves and k-points and interpolate them onto a denser mesh of k-points.", "The remaining notes are on the crystal's structure and ground state.", "The ground state's two gaps alone don't show whether spin–orbit coupling has inverted the bands."], "values": {"band_gap_eV": 1.21, "gap_type": "direct", "valence_top_at": "Γ", "conduction_bottom_at": "Γ", "least_direct_gap_eV": 1.21, "numerical_error_eV": 0.07, "quasiparticle_weight_at_valence_top": 0.75, "quasiparticle_weight_at_conduction_bottom": 0.77, "gap_between_the_same_states_in_r²SCAN_eV": 0.71, "gap_between_the_same_states_with_bare_exchange_eV": 5.4, "band_gap_with_spin_orbit_eV": 0.97, "least_direct_gap_with_spin_orbit_eV": 0.97}, "structure": {"cell": {"a": 7.952, "b": 13.764, "c": 7.976, "beta": 109.63}, "sites": [["Mg", "4a", 0, 0.0832, 0], ["Hg", "4a", 0.0017, 0.4171, 1.0021], ["Hg", "4a", 0.0029, 0.2491, 0.504], ["Te", "4a", 0.3723, 0.0841, 0.1258], ["Te", "4a", 0.3799, 0.252, 0.6274], ["Te", "4a", 0.3798, 0.4196, 0.1303]], "relaxed_in": "r²SCAN+rVV10", "starting_structure": "a calculated one from the Open Quantum Materials Database"}, "ground_state": {"method": "r²SCAN+rVV10", "program": "dft", "energy_above_hull_meV_per_atom": 13, "band_gap_eV": 0.67, "band_gap_with_spin_orbit_eV": 0.43, "magnetic_order": "none"}, "notes_on_the_results": {"notes": ["G₀W₀ starts from r²SCAN without rVV10, whose gap on this structure is 0.70 eV.", "On 48 k-points, with the screening and the empty bands cut off at 100 eV, G₀W₀'s gap is an unconverged 1.11 eV. Extrapolating the mesh, from 18 and 48 points, changes that by +0.05 eV. Extrapolating the basis, by runs with harder PAW files and cutoffs of up to 260 eV on a coarser mesh, and by a remainder that is fitted to higher cutoffs in small cells, changes it by +0.05 eV. The numerical error is about ±0.07 eV, mostly from the basis.", "With the coupling, r²SCAN's least direct gap is 0.46 eV. Its bands are taken not to be inverted, since the states on the gap's two sides don't exchange their weights on the elements."]}, "run_times": {"this_property": ["G₀W₀@r²SCAN quasiparticle energies with their ground state, 3 runs (12 atoms): from 23 s (2×2×2 k-mesh, 1,032 bands, 100 eV screening cutoff) to 43 s (18 k-points, 1,032 bands, 100 eV screening cutoff) on 16 vCPUs, summing to 1.8 min.", "G₀W₀@r²SCAN quasiparticle energies with their ground state, 3 runs (12 atoms, 1 k-point): from 10 s (1,032 bands, 100 eV screening cutoff) to 36 s (2,077 bands, 165 eV screening cutoff) on 4 vCPUs (Intel Xeon), summing to 65 s.", "G₀W₀@r²SCAN quasiparticle energies with their ground state (12 atoms, 48 k-points, 1,032 bands, 100 eV screening cutoff): 80 s on 60 vCPUs (AMD EPYC).", "r²SCAN+rVV10 single point with band energies, 3 runs (12 atoms, 63 k-points): from 14 s (bands at 1 k-point) to 36 s (bands at 15 k-points) on 4 vCPUs, summing to 81 s.", "r²SCAN single point, 2 runs (12 atoms): 11 s (3×3×3 k-mesh) and 1.9 min (96 k-points) on 4 vCPUs (AMD EPYC).", "r²SCAN single point with band energies, 3 runs (12 atoms): from 37 s (63 k-points, bands at 5 k-points) to 87 s (63 k-points, bands at 84 k-points) on 4 vCPUs, summing to 3.0 min.", "r²SCAN single point with band energies (12 atoms, 63 k-points, bands at 1 k-point): 3 s on one H100 GPU.", "r²SCAN+SOC single point with band energies (12 atoms, 32 k-points, with a search for the band edges over many further k-points): 4 s on one H100 GPU.", "r²SCAN+SOC single point with band energies (12 atoms, 32 k-points, bands at 9 k-points): 30 s on 16 vCPUs (AMD EPYC).", "Together these used 2.4 vCPU-hours and 7 s of an H100."]}}